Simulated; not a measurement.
{"formula": "NaAlO2", "space_group": "P4_12_12", "property": "Raman spectrum", "method": {"name": "harmonic modes at Γ, from force constants, Born charges and Raman tensors by perturbation theory in r²SCAN, with Placzek's formula for a powder's areas at 532 nm and 300 K, off resonance", "program": "The DFT code, with our own scripts for the modes, their symmetries and their areas", "known_error": "In our tests on 40 insulators, half of 110 measured Raman lines were met within 1.4%, and nine in ten within 7%; the line of largest area was the one that is measured strongest in 8 of 10 crystals (whose spectra we took from memory), and no efficiency was set against a measured one."}, "notes": ["Strongest means of largest area. Widths aren't calculated, and a narrow line may stand taller.", "Only a few kinds of bond are examined in naming a mode's motion, so it may also stretch others.", "Stability away from Γ wasn't calculated.", "The remaining notes are on the crystal's structure and ground state.", "The gap in r²SCAN is typically 20 to 30% too narrow, by our tests."], "structure": {"cell": {"a": 5.308, "c": 7.055}, "sites": [["Na", "4a", 0.2069, 0.2069, 0], ["Al", "4a", 0.8092, 0.8092, 0], ["O", "8b", 0.1336, 0.7702, 0.9523]], "relaxed_in": "r²SCAN", "starting_structure": "a calculated one from the Materials Cloud three-dimensional crystals database, as copied in the data set Massive Atomic Diversity"}, "values": {"lines_allowed_by_symmetry": 28, "strongest_line_cm-1": 439, "strongest_line_percent_of_area": 50, "strongest_line_efficiency_1e-9_per_cm_per_sr": 18, "total_efficiency_1e-9_per_cm_per_sr": 36, "lines": [{"frequency_cm-1": 60, "symmetry": "B1", "area_percent_of_strongest": 1, "kinetic_energy_and_motion": "Na 71%, O 22%"}, {"frequency_cm-1": 145, "symmetry": "E", "area_percent_of_strongest": "<1", "kinetic_energy_and_motion": "Na 53%, O 34%"}, {"frequency_cm-1": 149, "symmetry": "B1", "area_percent_of_strongest": 9, "kinetic_energy_and_motion": "O 80%, Na 20%"}, {"frequency_cm-1": 153, "symmetry": "E", "area_percent_of_strongest": "<1", "kinetic_energy_and_motion": "Na 70%, O 23%"}, {"frequency_cm-1": 174, "symmetry": "B1", "area_percent_of_strongest": 12, "kinetic_energy_and_motion": "O 41%, Na 31%, Al 28%"}, {"frequency_cm-1": 196, "symmetry": "A1", "area_percent_of_strongest": 14, "kinetic_energy_and_motion": "Na 95%"}, {"frequency_cm-1": 209, "symmetry": "B2", "area_percent_of_strongest": "<1", "kinetic_energy_and_motion": "Na 72%, O 18%"}, {"frequency_cm-1": 237, "symmetry": "E", "area_percent_of_strongest": "<1", "kinetic_energy_and_motion": "Na 84%"}, {"frequency_cm-1": 257, "symmetry": "A1", "area_percent_of_strongest": 15, "kinetic_energy_and_motion": "Al 54%, O 42%"}, {"frequency_cm-1": 268, "symmetry": "E", "area_percent_of_strongest": 2, "kinetic_energy_and_motion": "O 78%, Na 20%"}, {"frequency_cm-1": 269, "symmetry": "B2", "area_percent_of_strongest": "<1", "kinetic_energy_and_motion": "O 72%, Na 21%"}, {"frequency_cm-1": 273, "symmetry": "B1", "area_percent_of_strongest": "<1", "kinetic_energy_and_motion": "Na 72%"}, {"frequency_cm-1": 310, "symmetry": "E", "area_percent_of_strongest": 3, "kinetic_energy_and_motion": "O 52%, Na 41%"}, {"frequency_cm-1": 347, "symmetry": "A1", "area_percent_of_strongest": 2, "kinetic_energy_and_motion": "O 93%"}, {"frequency_cm-1": 366, "symmetry": "E", "area_percent_of_strongest": "<1", "kinetic_energy_and_motion": "O 70%, Al 28%"}, {"frequency_cm-1": 374, "symmetry": "B1", "area_percent_of_strongest": 2, "kinetic_energy_and_motion": "O 49%, Al 47%"}, {"frequency_cm-1": 439, "symmetry": "A1", "area_percent_of_strongest": 100, "kinetic_energy_and_motion": "O 88%"}, {"frequency_cm-1": 441, "symmetry": "B2", "area_percent_of_strongest": "<1", "kinetic_energy_and_motion": "O 87%"}, {"frequency_cm-1": 452, "symmetry": "E", "area_percent_of_strongest": "<1", "kinetic_energy_and_motion": "O 56%, Al 43%"}, {"frequency_cm-1": 499, "symmetry": "E", "area_percent_of_strongest": "<1", "kinetic_energy_and_motion": "Al 51%, O 49%"}, {"frequency_cm-1": 603, "symmetry": "B1", "area_percent_of_strongest": 10, "kinetic_energy_and_motion": "Al 79%, O 21%; stretches Al–O"}, {"frequency_cm-1": 626, "symmetry": "B2", "area_percent_of_strongest": "<1", "kinetic_energy_and_motion": "Al 76%, O 23%; stretches Al–O"}, {"frequency_cm-1": 647, "symmetry": "E", "area_percent_of_strongest": 3, "kinetic_energy_and_motion": "Al 63%, O 37%; stretches Al–O"}, {"frequency_cm-1": 817, "symmetry": "A1", "area_percent_of_strongest": 12, "kinetic_energy_and_motion": "O 74%, Al 26%; stretches Al–O"}, {"frequency_cm-1": 821, "symmetry": "E", "area_percent_of_strongest": "<1", "kinetic_energy_and_motion": "O 75%, Al 25%; stretches Al–O"}, {"frequency_cm-1": 822, "symmetry": "B1", "area_percent_of_strongest": 5, "kinetic_energy_and_motion": "O 74%, Al 26%; stretches Al–O"}, {"frequency_cm-1": 840, "symmetry": "B2", "area_percent_of_strongest": "<1", "kinetic_energy_and_motion": "O 99%; stretches Al–O"}, {"frequency_cm-1": 879, "symmetry": "E", "area_percent_of_strongest": 6, "kinetic_energy_and_motion": "O 77%, Al 23%; stretches Al–O"}], "optical_modes_by_where_symmetry_allows_them": {"Raman": "5A1 + 7B1 + 5B2", "infrared": "6A2", "Raman and infrared": "11E"}, "mean_electronic_permittivity": 2.48}, "ground_state": {"method": "r²SCAN", "program": "dft", "energy_above_hull_meV_per_atom": 0, "magnetic_order": "none"}, "notes_on_the_results": {"notes": ["In the vibration at 439 cm⁻¹, with the largest move of an atom taken as 0.1 Å, the first-order changes of length include +0.03 to +0.05 Å for Al–O (1.76 to 1.77 Å long) and −0.10 to −0.03 Å for Na–O (2.29 to 2.37 Å long, and changing most at 2.29).", "Polar modes are given at their transverse frequencies, with only the Raman area that is scattered within about 15 cm⁻¹ of those. Their longitudinal and oblique waves scatter at other frequencies, up to 930 cm⁻¹, and are left out of the lines, the total and the shares."]}, "run_times": {"this_property": ["r²SCAN DFPT Γ-point phonons, permittivity and Born charges with their ground state (16 atoms, 54 k-points, further k-points of its own for the field's response): 18 s on 16 vCPUs (AMD EPYC).", "r²SCAN DFPT Raman tensors and χ⁽²⁾ with their ground state (16 atoms, 3×3×3 k-mesh, 100-point k-mesh for the density and further k-points of its own for the field's response): 35 s on 16 vCPUs (Intel Xeon).", "Together these used 14 vCPU-minutes."]}}